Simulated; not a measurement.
{"formula": "TaP2O7", "space_group": "P2_1", "property": "electric field gradients and quadrupole couplings", "method": {"name": "r²SCAN", "program": "dft", "known_error": "In our tests on 74 crystals, none a known magnet or with a U, 83 quadrupole couplings lay typically 10% from the measured ones, but small ones can be far off, and in four salts with nearly degenerate d orbitals Fe's Mössbauer splittings were mostly 1.6 to 3 times too large."}, "notes": ["The gradients are for atoms at rest. Vzz is the tensor's principal value of largest size. A coupling is the size of eQVzz/h, for the isotope's tabulated quadrupole moment Q (Stone, IAEA, INDC(NDS)-0833, 2021). A site's number counts its element's sites in the structure's order.", "Spin–orbit coupling is left out, which can move the gradients at and beside Ta. In our tests it moved some heavy elements' by next to nothing, and Bi's in Bi₂Se₃ by over half.", "The gradients are those of the magnetic state, whose order, uneven filling of the orbitals or slight distortion can give a site a gradient or an asymmetry that the structure's symmetry forbids. Where it makes a site's atoms differ, the largest is given. An NQR line leaves out the hyperfine field of that order, which would split it.", "The remaining notes are on the crystal's structure and ground state.", "The magnetic orders were compared without spin–orbit coupling, which is strong on Ta, and can change which is lowest.", "r²SCAN can choose the wrong magnetic order, or give one to a crystal that really has none."], "caution": "The crystal's structure or ground state is in some doubt; see the notes after the results.", "structure": {"cell": {"a": 5.015, "b": 8.403, "c": 6.95, "beta": 106.92}, "sites": [["Ta", "2a", 0.2093, 0, 0.2261], ["P", "2a", 0.235, 0.7297, 0.5998], ["P", "2a", 0.3945, 0.3167, 0.0134], ["O", "2a", 0.0062, 0.1692, 0.3267], ["O", "2a", 0.1266, 0.8262, 0.4106], ["O", "2a", 0.1648, 0.4391, 0.9754], ["O", "2a", 0.2894, 0.148, 0.0128], ["O", "2a", 0.4072, 0.8536, 0.7651], ["O", "2a", 0.4246, 0.8357, 0.1282], ["O", "2a", 0.4258, 0.5941, 0.5822]], "relaxed_in": "r²SCAN", "starting_structure": "a guess, made by putting other elements into another crystal's structure, and relaxing or resizing it with learned potentials"}, "values": {"sites": {"Ta": {"Vzz_1e21_V_per_m2": 14.1, "asymmetry": 0.58, "isotope": "181Ta", "quadrupole_coupling_size_MHz": 1079, "highest_NQR_line_MHz": 223}, "P1": {"Vzz_1e21_V_per_m2": 4.86, "asymmetry": 0.63}, "P2": {"Vzz_1e21_V_per_m2": 4.87, "asymmetry": 0.34}, "O1": {"Vzz_1e21_V_per_m2": 9.81, "asymmetry": 0.13, "Vzz_axis": "towards a neighbouring P", "isotope": "17O", "quadrupole_coupling_size_MHz": 6.07, "highest_NQR_line_MHz": 1.82}, "O2": {"Vzz_1e21_V_per_m2": 10.0, "asymmetry": 0.08, "Vzz_axis": "towards a neighbouring P", "isotope": "17O", "quadrupole_coupling_size_MHz": 6.19, "highest_NQR_line_MHz": 1.86}, "O3": {"Vzz_1e21_V_per_m2": 9.85, "asymmetry": 0.03, "Vzz_axis": "towards a neighbouring P", "isotope": "17O", "quadrupole_coupling_size_MHz": 6.1, "highest_NQR_line_MHz": 1.83}, "O4": {"Vzz_1e21_V_per_m2": 9.43, "asymmetry": 0.19, "Vzz_axis": "towards a neighbouring P", "isotope": "17O", "quadrupole_coupling_size_MHz": 5.84, "highest_NQR_line_MHz": 1.74}, "O5": {"Vzz_1e21_V_per_m2": 13.2, "asymmetry": 0.45, "Vzz_axis": "at 25° to its shortest bond (to P)", "isotope": "17O", "quadrupole_coupling_size_MHz": 8.17, "highest_NQR_line_MHz": 2.36}, "O6": {"Vzz_1e21_V_per_m2": 9.4, "asymmetry": 0.03, "Vzz_axis": "towards a neighbouring P", "isotope": "17O", "quadrupole_coupling_size_MHz": 5.82, "highest_NQR_line_MHz": 1.75}, "O7": {"Vzz_1e21_V_per_m2": 9.67, "asymmetry": 0.13, "Vzz_axis": "towards a neighbouring P", "isotope": "17O", "quadrupole_coupling_size_MHz": 5.99, "highest_NQR_line_MHz": 1.79}}}, "ground_state": {"method": "r²SCAN", "program": "dft", "energy_above_hull_meV_per_atom": 72, "magnetic_order": "ferromagnetic", "kind_of_order_is_decided_in_this_method": false}, "notes_on_the_results": {"notes": ["By Löwdin's projections, O2's p orbital along the axis of Vzz holds 1.54 electrons, and the two across it 1.77 each on average; O3's p orbital along the axis of Vzz holds 1.54 electrons, and the two across it 1.77 each on average; O5's p orbital along the axis of Vzz holds 1.48 electrons, and the two across it 1.80 each on average. These counts move charge from anions to cations, so they compare only between sites with like neighbours, and to about 0.03 electron. In our tests such counts followed large changes of a gradient, but not always those of about 10%.", "The remaining notes are on the crystal's structure and ground state.", "The magnetic order is undecided, since the lowest states are too close to rank with confidence.", "The gap depends on the order: in r²SCAN and on the same k-points, another state, with opposed spins and no net moment, has a gap that is 0.13 eV wider.", "Without a U, the gap in r²SCAN of a compound with moments on an open d shell can be several times too narrow."]}, "run_times": {"this_property": ["r²SCAN single point with electric field gradients (20 atoms, 192 k-points, spin-polarised): 69 s on 16 vCPUs (AMD EPYC).", "r²SCAN single point (20 atoms, 192 k-points, spin-polarised): 69 s on 16 vCPUs (AMD EPYC).", "Together these used 37 vCPU-minutes."]}}